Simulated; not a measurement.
{"step": "Co(CO)4* → Co(CO)3* + CO*", "face": "Co(0001)", "about": "Part of a network of reactions for the thermal atomic layer deposition of Co on itself. The slab was cut from the crystal at rev-vdW-DF2's lattice (a = 2.478, c = 4.003 Å), and is 6.0 Å thick, with its lowest 50% of atoms held. It's a magnet in rev-vdW-DF2, with up to 1.7 μB on an atom, and the learned potentials that proposed its structures take no spin. In rev-vdW-DF2's tests of this slab with Cl, CO and an adatom, a finer k-mesh than the energies' moved an energy of adsorption by up to 0.02 eV (1.2%), a wider cell (where the site was the same) by 0.01 eV (0.7%), and more held layers by 0.02 eV (0.9%), where the percentages are of those energies' mean size. r²SCAN+rVV10 makes the clean slab a stronger magnet than rev-vdW-DF2 does (1.80 μB an atom against 1.67), and can stand apart on it: counted from CH₄ and H₂, it puts a C atom 0.67 eV higher, against at most 0.13 on the pure metals without spin.", "method": "Plane-wave PAW DFT in our DFT code. rev-vdW-DF2 made the structures and vibrations, from starts that learned potentials proposed, and r²SCAN+rVV10, optB88-vdW and RPBE are single points on those structures. optB88-vdW is close kin to rev-vdW-DF2, so their agreement shows little, and RPBE has no dispersion, so it binds large fragments too weakly. A star marks what is adsorbed. Each fragment is alone in its cell on a clean face, where a film that grows is crowded and rough. Energies are electronic, with no zero-point energy unless they say so. The slab is Co64, with its lowest 32 atoms held, in a cell of 0.85 nm² by 22.5 Å, with a dipole correction. Its k-mesh is 2×2 shifted for structures and 3×3 shifted for energies, which are extrapolated from a Gaussian smearing of 0.2 eV. Each energy had a search for lower electronic states. rev-vdW-DF2's also tested for a magnet, and the other methods have spin only where it found one. Wavenumbers are with the slab held still, so by the reduced mass the stretch of a bond to one of its atoms is too low, by up to about half where that atom is much the lighter. Reactants and products are each at their lowest found, and apart, from runs that aren't among those timed here. For a metal complex that any cycle doses, a whole silane, H2, O2, O3 and N2O, that is only among the forms in which it lands from the gas. Free molecules and solids were relaxed in rev-vdW-DF2 too, in cells and meshes of their own, and each method has one cutoff for them and the slab. Atoms count as bonded within 1.22 times the sum of their covalent radii plus 0.1 Å, and hollows of different stacking aren't told apart.", "search": "The learned potential PET-MAD began 18 scans and 40 guesses with the bonds half made, and refined the lowest, which it also tried at 24 other places. Another learned potential climbed from 32 copies of the lowest tops. DFT tried 3 of the lowest paths, and a lower one may exist. Moves between sites and conformers are taken to be faster than the step. One calculator jumped between all these structures, which is the likely cause of any warning on its trajectory's energy.", "known_errors": ["Against 15 barriers of small molecules on Ru, Rh, Ir and NiAl, derived from measurements (three are those of functionals that match molecular beams, one of them RPBE), the mean absolute error was 0.41 eV (46% of the mean size) in rev-vdW-DF2, 0.50 (55%) in r²SCAN+rVV10, 0.35 (39%) in optB88-vdW and 0.16 (18%) in RPBE. On average rev-vdW-DF2 put the 7 from the gas 0.56 eV (77%) too low, the 5 splittings on the surface 0.29 eV (31%) too low and the 3 recombinations 0.28 eV (22%) too high. In rev-vdW-DF2, 29 differences between them of over 0.2 eV (0.87 on average) were 58% off, and 86% had the right sign. So rev-vdW-DF2 missed our pass mark (0.2 eV and 25%, with differences under 50% off and 85% right in sign). RPBE met it. Trends between faces are barely tested. No measured case had a halogen, a precursor or a large ligand, or was on Mo or a silicide.", "In all 26 whole reactions that were checked against tabulated enthalpies (of metal halides, carbonyls and RuO₄), all four methods put the way from the gaseous precursor to the film too far uphill, by a mean 1.6 to 1.9 eV a molecule (47% to 57% of the mean size). Their spread doesn't show this error, and how it's shared among the steps is unknown.", "A random 162 steps were searched again on PET-MAD alone, about three times as hard and from another seed. In rev-vdW-DF2 its top was over 0.1 eV lower (about 14% of a typical barrier) in 24, and that much higher in 11. Only 10 of the lower ones were converged saddles that lead to the products, and those were at most 0.5 eV lower.", "As a test of the program alone, VASP made r²SCAN+rVV10 single points on the same structures for 1099 steps of smaller fragments without spin. Its barriers differed from our DFT code's by a mean 0.004 eV (0.6% of their mean size), and by at most 0.03."], "outcome": "The top is a saddle that was converged on DFT's forces, with a negative curvature along its mode. DFT relaxations from its two sides gave the structures before and after it. Those could stop at 0.05 eV/Å, so either may be a shelf and no true minimum.", "top_above_the_reactants_eV": {"r²SCAN+rVV10": 0.13, "optB88-vdW": 0.21, "RPBE": 0.06}, "top_above_the_free_molecule_eV": {"rev-vdW-DF2": -3.4, "r²SCAN+rVV10": -3.35, "optB88-vdW": -3.16, "RPBE": -1.02, "range": "2.38 eV, 87% of their mean size (0.24 eV without RPBE)", "signs": "agree"}, "reaction_energy_eV": {"rev-vdW-DF2": -0.08, "r²SCAN+rVV10": -0.14, "optB88-vdW": -0.14, "RPBE": -0.46, "range": "0.38 eV, 185% of their mean size (0.06 eV without RPBE)", "signs": "agree"}, "rates": {"about": "By transition-state theory, at kT/h over the highest in free energy of the top and the two sides, with no tunnelling, diffusion or count of equivalent paths. Where two fragments meet, a constant is per site, and is to be multiplied by both coverages. The adsorbate's atoms vibrate harmonically on a rigid slab, with imaginary modes and those under 50 cm⁻¹ raised to that, which understates the entropy of what is loosely bound.", "°C": [200, 300, 400], "forward": {"rev-vdW-DF2_zero_point_change_to_the_top_eV": 0.0, "rev-vdW-DF2_prefactor_over_the_top_at_300_°C_per_s": "2.0e+13", "log10_rate_constant_per_s": {"rev-vdW-DF2": [10.7, 11.2, 11.5], "r²SCAN+rVV10": [11.9, 12.2, 12.3], "optB88-vdW": [11.0, 11.4, 11.7], "RPBE": [12.6, 12.8, 12.9], "range": [1.9, 1.6, 1.4], "range_without_RPBE": [1.2, 1.0, 0.8]}}, "backward": {"rev-vdW-DF2_zero_point_change_to_the_top_eV": 0.02, "rev-vdW-DF2_prefactor_over_the_top_at_300_°C_per_s": "1.2e+12", "log10_rate_constant_per_s": {"rev-vdW-DF2": [8.5, 9.1, 9.5], "r²SCAN+rVV10": [9.0, 9.5, 9.9], "optB88-vdW": [8.1, 8.8, 9.3], "RPBE": [6.4, 7.4, 8.0], "range": [2.6, 2.1, 1.9], "range_without_RPBE": [0.9, 0.7, 0.6]}}, "from_the_gas": {"about": "Of an ideal gas that is trapped at every collision, and then either leaves or takes this step, on 15 sites a nm².", "collisions_per_site_and_s_at_10_Pa": [6200.0, 5600.0, 5200.0], "log10_chance_per_collision": {"rev-vdW-DF2": [0.0, 0.0, 0.0], "r²SCAN+rVV10": [0.0, 0.0, 0.0], "optB88-vdW": [0.0, 0.0, 0.0], "RPBE": [0.0, 0.0, 0.0], "range": [0.0, 0.0, 0.0], "range_without_RPBE": [0.0, 0.0, 0.0]}}}, "in_rev-vdW-DF2": {"apart": {"Co(CO)4*": "Co to 3 Co; C to 3 Co (×4)", "Co(CO)3*": "Co to 3 Co; C to 3 Co (×2); C to 1 Co", "CO*": "C to 3 Co"}, "along_the_path": {"before": {"eV_against_the_top_on_the_structures_mesh": -0.26, "parting_Co1–O7_Å": 2.09, "bonded": "Co to 3 Co; C to 3 Co (×4)"}, "top": {"eV_against_the_top_on_the_structures_mesh": 0.0, "parting_Co1–O7_Å": 2.48, "bonded": "Co to 3 Co; C to 3 Co (×2); C to 2 Co; C to 1 Co"}, "after": {"eV_against_the_top_on_the_structures_mesh": -0.45, "parting_Co1–O7_Å": 3.68, "bonded": "Co to 4 Co; C to 3 Co (×3); C to 1 Co"}}, "at_the_top": {"bonds_to_the_slab_Å": {"Co1–Co(s)": [2.45, 2.45, 2.54], "C2–Co(s)": [1.86, 1.94, 1.98], "C4–Co(s)": [1.81, 1.97], "C6–Co(s)": [1.74], "C8–Co(s)": [1.95, 2.03, 2.18]}, "own_bonds_Å": {"Co1–O3": 2.02, "C2–O3": 1.24, "Co1–C4": 2.19, "Co1–O5": 2.04, "C4–O5": 1.23, "C6–O7": 1.18, "Co1–C8": 1.92, "C8–O9": 1.22}, "bader_charge_e": -1.5, "bader_charges_e": {"Co1": 0.78, "C2": 0.38, "O3": -1.07, "C4": 0.47, "O5": -1.07, "C6": 0.71, "O7": -1.11, "C8": 0.45, "O9": -1.04}, "work_function_eV": {"clean": 5.21, "with_it": 5.68}, "d_band_centre_of_the_bonded_atoms_when_clean_eV": -1.39, "moment_of_the_cell_μB": {"clean": 106.89, "with_it": 103.8}, "wavenumbers_cm-1": "75i 60 67 78 117 136 146 180 203 266 277 281 289 294 323 337 341 355 370 383 405 424 432 1454 1547 1588 1813", "structure_Å": "Co1 0.00 0.00 2.08; C2 -2.27 -0.28 1.32; O3 -1.97 -0.13 2.52; C4 2.05 0.48 1.51; O5 1.87 0.52 2.72; C6 -0.61 2.72 1.63; O7 -0.44 2.35 2.74; C8 0.36 -1.81 1.57; O9 0.32 -2.67 2.42; Co(s) -0.97 -0.98 0.06; Co(s) 1.49 -0.92 0.24; Co(s) 0.28 1.24 -0.01; Co(s) -2.23 1.22 0.03; Co(s) -3.48 -0.95 0.07; Co(s) 2.77 1.20 0.01; Co(s) -0.99 3.36 0.05; Co(s) 0.27 -3.11 0.01"}}, "notes": ["Past the top further bonds part, to give Co(CO)2* + 2 CO*, so the path doesn't end at the equation's products, and any backward rate follows only from detailed balance."], "doubts": ["Some of these results are doubtful; see the notes after them."], "notes_on_the_results": {"doubts": ["Co(CO)4* has a ligand that touches its Co only by another atom than the usual C, which is 2.58 Å away.", "Co(CO)4* has a ligand that touches its Co only by another atom than the usual C, which is 2.58 Å away.", "Co(CO)4* has a ligand that touches its Co only by another atom than the usual C, which is 2.47 Å away.", "Co(CO)4* changes the cell's moment by -3.5 μB in rev-vdW-DF2, but by -1.5 in r²SCAN+rVV10, so their magnetic states may differ.", "Co(CO)3* has a ligand that touches its Co only by another atom than the usual C, which is 2.59 Å away.", "Co(CO)3* has a ligand that touches its Co only by another atom than the usual C, which is 2.38 Å away.", "On PET-MAD the molecule broke as it landed in 13 of 112 tries, so it probably also has a faster way to split than this one."]}, "run_times": ["a search for a fragment's poses with the learned potential PET-MAD (73 atoms): 1,599 s on 16 vCPUs (AMD EPYC).", "a search for a step's saddles with the learned potential PET-MAD (73 atoms): 1,639 s on 16 vCPUs (Intel Xeon).", "rev-vdW-DF2 search for a saddle and its ends in our DFT code, with the learned potential PET-MAD choosing the steps, 2 runs (73 atoms): 2,215 to 2,219 s each on 16 vCPUs (AMD EPYC, Intel Xeon).", "rev-vdW-DF2 relaxation of a slab in our DFT code (64 atoms): 82 s on 16 vCPUs (Intel Xeon).", "rev-vdW-DF2 single point on a slab in our DFT code, with a search for lower electronic states, 3 runs (64 to 73 atoms): 138 to 294 s each on 16 vCPUs (Intel Xeon).", "r²SCAN+rVV10 single point on a slab in our DFT code, with a search for lower electronic states, 2 runs (64 to 73 atoms): 241 to 601 s each on 16 vCPUs (AMD EPYC, Intel Xeon).", "optB88-vdW single point on a slab in our DFT code, with a search for lower electronic states, 2 runs (64 to 73 atoms): 277 to 331 s each on 16 vCPUs (Intel Xeon).", "RPBE single point on a slab in our DFT code, with a search for lower electronic states, 2 runs (64 to 73 atoms): 124 to 192 s each on 16 vCPUs (AMD EPYC, Intel Xeon).", "searches for saddles and their ends with a learned potential, and not DFT (73 atoms): 26 s on one shared H100.", "rev-vdW-DF2 force constants of an adsorbate by finite differences in our DFT code, 2 runs (73 atoms): 734 to 841 s each on 16 vCPUs (Intel Xeon)."]}